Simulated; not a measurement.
{"formula": "Ba3P6O6N8", "space_group": "P-3", "property": "point defect", "of": {"defect": "Sm on Ba's site", "site": ["Ba", "1a", 0, 0, 0]}, "method": {"name": "HSE06 supercell at one k-point, with the atoms held where r²SCAN left them after a search in PBEsol, and corrected for its size, with the 4f electrons of Sm held in the core, as many as Sm³⁺ has", "program": "VASP 6.6.1, with our DFT code for the band gap and the permittivities, and pydefect 0.10.1 for the correction", "known_error": "This sort of defect wasn't checked systematically, but donors' levels deeper than 0.1 eV were 0.3 eV from measured ones on average, and anion vacancies' 0.5 eV; any level at which the 4f shell of Sm gains or loses an electron is missing, and so is any charge that needs one."}, "notes": ["The 4f electrons of Sm are held in the core, so any band edge, level or trapping that they would bring is left out.", "This Sm has its usual valence at a charge of +1, so at −1 and −3 the last electrons may be trapped on the host's atoms beside it. Only the nearest neighbours are listed, so longer bonds may be left out.", "The remaining notes are on the crystal's structure and ground state.", "The gap in r²SCAN is typically 20 to 30% too narrow, by our tests."], "caution": "Some of these results are doubtful; see the notes after them.", "structure": {"cell": {"a": 7.419, "c": 6.333}, "sites": [["Ba", "1a", 0, 0, 0], ["Ba", "2d", "1/3", "2/3", 0.1146], ["P", "6g", 0.1763, 0.4002, 0.6027], ["O", "6g", 0.0772, 0.3679, 0.8211], ["N", "2d", "1/3", "2/3", 0.5724], ["N", "6g", 0.0229, 0.3283, 0.4019]], "relaxed_in": "r²SCAN", "starting_structure": "a measured one from the Crystallography Open Database"}, "values": {"host_band_gap_eV": 6.03, "stable_charges": [1, -1, -3], "transition_levels": [{"charges": "+1/-1", "above_valence_band_eV": 3.45, "below_conduction_band_eV": 2.57}, {"charges": "-1/-3", "above_valence_band_eV": 3.95, "below_conduction_band_eV": 2.08}]}, "ground_state": {"method": "r²SCAN", "program": "our DFT code", "energy_above_hull_meV_per_atom": 0, "magnetic_order": "none"}, "notes_on_the_results": {"notes": ["Charges from +1 to −3 were calculated, in a supercell of 69 atoms whose images lie 9.8 Å apart. There, at one mean-value k-point, away from Γ, VASP relaxed 19 defect structures with PBEsol, and then, with r²SCAN, the best at each charge that the defect held. A relaxation stops, often at its first step in the second functional, once it is predicted to gain under 4 meV more in the first or 8 meV in the second, and that gain is counted. One that runs out of steps may have up to 50 meV left. The size correction (after Kumagai and Oba) uses a static permittivity of 9.9 to 11.0 by axis. Of two sites it is on the one that is lowest at a charge of +1, by 0.36 eV in PBEsol. Its other charges were started only there, and on another site its levels may differ.", "VASP then ran HSE06 on five of the defect's structures and on the perfect cell, with the atoms held. Those are the states that were stable in r²SCAN or might become so, and the hybrid hasn't tested any other charge. The valence-band top is the perfect cell's highest level, moved by r²SCAN's step from its k-point to the true top, and the gap of 6.0 eV is HSE06's by our DFT code.", "As the Fermi level rises through the gap, the defect's charge goes from +1 to −1, then −3. (+1/−1) lies 3.45 eV above the valence-band top and 2.57 eV below the conduction-band bottom. It takes more than one electron at once (negative U), and there the charge 0 lies 0.62 eV higher. (−1/−3) lies 3.95 eV above the valence-band top and 2.08 eV below the conduction-band bottom. It takes more than one electron at once (negative U), and there the charge −2 lies 0.91 eV higher.", "Counting from the valence-band top, the study from r²SCAN's energies, in the same gap, has (+1/−1) at 3.41 eV; (−1/−3) at 3.93 eV.", "At a charge of +1, it has 6 O at 2.48 Å, where Ba had 6 O at 2.74 Å. At a charge of −1, it has 6 O at 2.40 to 2.64 Å and 1 P at 2.74 Å, where Ba had 6 O at 2.74 Å, and one P atom has moved 1.2 Å towards the defect's site. At a charge of −3, it has 6 O at 2.41 to 2.63 Å and 2 P at 2.79 Å, where Ba had 6 O at 2.74 Å, and 2 P atoms have moved 1.2 Å towards the defect's site.", "HSE06 often makes so wide a gap too narrow, by a few tenths of an eV or, in the widest, by over 2 eV, so levels may lie further from one edge or both than is given, and one just inside the true gap may be missed."]}, "run_times": {"this_property": ["Our DFT code, r²SCAN single point (23 atoms, 36 k-points): 11 s on 4 vCPUs (AMD EPYC).", "Our DFT code, HSE06 single point with band energies (23 atoms, 18 k-points, bands at 2 k-points): 61 s on 16 vCPUs (AMD EPYC).", "Our DFT code, r²SCAN single point with band energies (23 atoms, 80 k-points, bands at 4 k-points): 15 s on 4 vCPUs (AMD EPYC).", "Our DFT code, r²SCAN DFPT Γ-point phonons, permittivity and Born charges with their ground state (23 atoms, 36 k-points, further k-points of its own for the field's response): 33 s on 16 vCPUs (AMD EPYC).", "pydefect, finite-size charge corrections, 24 runs: 3 s each on 4 vCPUs (AMD EPYC), summing to 72 s.", "Its runs, timed or not, include those on the perfect crystal, and the semilocal search for the defect's structures."]}}